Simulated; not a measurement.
{"material": "amorphous Bi₅₆Ta₄₄ oxide", "nominal_atomic_percent": {"Bi": 19.05, "O": 65.99, "Ta": 14.97}, "how_its_cells_were_made": "The learned potential PET-MAD-S 1.6 cooled 6 melts of about 100 atoms (starting temperature 4200 to 4500 K) at 91 to 99 K/ps, with its pressure corrected to DFT's, to 45% of their starting temperature, and then to 300 K in a few ps. VASP, in r²SCAN+rVV10 without spin, then relaxed each glass's atoms and volume at 0 K. Springs kept the hot anions from pairing. So fast a quench leaves more disorder than a real glass has, and the composition may really crystallise or unmix.", "cells": 6, "density": {"method": "The volume that VASP's r²SCAN+rVV10 gave after the learned potential's quench.", "known_error": "It was 4% from the measured density (root mean square) in 45 oxide glasses and dense films.", "g_per_cm3": 8.31}, "thermal_conductivity": {"method": "Calculated by the harmonic theory of Allen and Feldman, in r²SCAN+rVV10 without spin, by our plane-wave PAW DFT code. That relaxed each cell's atoms again at its volume, to 0.003 eV/Å, and found its force constants by perturbation theory, at 500 eV and Γ. They were interpolated to 4×4×4 wavevectors, with the long-ranged forces of the Born charges. A mode's diffusivity sums its couplings to the others by the heat flux, and we gave that sum's delta function a Gaussian's standard deviation of 0.88 to 0.94 meV, which is four spacings of the lower half of the modes. The modes have Bose–Einstein statistics, and the structure is frozen at every temperature. Anharmonicity, the long free paths of sound waves, any electrons' heat and a film's interfaces are left out.", "known_error": "It usually reads low, and it failed its check on films. For about 55 bulk oxide glasses at room temperature, it gave a median 0.8 of the measured value, and 0.65 to 1.1 for eight in ten. About a quarter of those were measured as diffusivities, which we multiplied by our own heat capacities. For 19 oxide and nitride films the median was 0.8 too, but that range was 0.5 to 1.6, and it predicted the changes between one laboratory's films no better than assuming none. In–Zn and In–Ga–Zn oxides read 0.45 to 0.75, and no oxide of Hf or Zr could be checked. Other temperatures are nearly unchecked, and the cold values can be much lower still, as Si₃N₄'s was at 100 K.", "numerical_tests": "In tests on three to fourteen oxide cells each, other k-points, a higher cutoff or HSE06 moved the value at 300 K by under 2%. Twice the atoms moved Al₂O₃'s by 2%, and SiO₂'s by −1 ± 8%. VASP's force constants, with our own sum, agreed within 3% in two cells.", "cautions": ["Some of these results are doubtful; see the notes after them."], "at_300_k_w_per_m_k": 0.585, "its_standard_error_over_the_cells": 0.009, "by_cell_at_300_k_w_per_m_k": {"1": 0.567, "2": 0.595, "3": 0.578, "4": 0.612, "5": 0.555, "6": 0.601}, "thermal_diffusivity_at_300_k_mm2_per_s": 0.276, "by_temperature_w_per_m_k": {"100 K": 0.308, "150 K": 0.412, "200 K": 0.489, "250 K": 0.545, "300 K": 0.585, "400 K": 0.635, "500 K": 0.663, "600 K": 0.679}, "notes_on_the_results": {"cautions": ["In cells 3, 5 and 6, some interpolated modes away from Γ are imaginary, and are left out."]}}, "minimum_thermal_conductivity": {"method": "Cahill and Pohl's formula, for comparison, with the speeds of sound from Voigt's averages of VASP's r²SCAN+rVV10 elastic constants. For those a learned potential proposed how the ions follow a strain.", "known_error": "For about 75 oxides and nitrides, the value at 300 K was a median 1.0 times the measured one, and 0.7 to 1.6 for eight in ten. Such cells' Young's moduli average about a fifth under the measured ones, so the speeds are probably a tenth low.", "longitudinal_and_transverse_speeds_km_per_s": [3.32, 1.8], "at_300_k_w_per_m_k": 0.59, "at_high_temperature_w_per_m_k": 0.62}, "thermodynamics": {"method": "Our harmonic sums over the same r²SCAN+rVV10 modes of our DFT code, at constant volume.", "known_error": "They weren't checked against measurements. They leave out anharmonicity, expansion, the glass transition and the configurational entropy.", "heat_capacity_j_per_g_k": {"100 K": 0.129, "150 K": 0.176, "200 K": 0.211, "250 K": 0.237, "300 K": 0.255, "400 K": 0.279, "500 K": 0.292, "600 K": 0.301}, "vibrational_entropy_at_300_k_j_per_k_and_mole_of_atoms": 25.0, "zero_point_energy_mev_per_atom": 59.9}, "vibrations": {"method": "Our sums over the same harmonic r²SCAN+rVV10 modes and Allen–Feldman diffusivities of our DFT code, with the cells pooled. A participation ratio is 1 where all atoms share a mode's energy equally.", "known_error": "They weren't checked against measurements. In four cells of various glasses, VASP's wavenumbers agreed within about 5 cm⁻¹ (root mean square). So small a cell describes the lowest band poorly, and overstates a localised mode's participation ratio.", "columns": ["per cent of the modes", "their mean diffusivity in mm²/s", "per cent of the conductivity at 300 K", "their mean participation ratio at Γ", "per cent of the infrared intensity at Γ, by the Born charges of every cell"], "by_wavenumber_per_cm": {"0 to 50": [5.7, 0.436, 11.3, 0.22, 0.4], "50 to 100": [13.0, 0.288, 17.0, 0.24, 2.2], "100 to 150": [10.6, 0.25, 11.8, 0.33, 4.4], "150 to 200": [9.1, 0.213, 8.3, 0.35, 4.2], "200 to 250": [7.8, 0.244, 7.9, 0.34, 8.1], "250 to 300": [7.3, 0.292, 8.5, 0.34, 12.4], "300 to 350": [6.7, 0.316, 8.0, 0.33, 9.3], "350 to 400": [6.5, 0.28, 6.4, 0.29, 7.9], "400 to 450": [5.7, 0.25, 4.7, 0.23, 7.2], "450 to 500": [5.1, 0.247, 3.8, 0.2, 7.7], "500 to 550": [4.1, 0.26, 3.0, 0.2, 6.2], "550 to 600": [3.9, 0.273, 2.7, 0.19, 7.7], "600 to 650": [3.8, 0.289, 2.5, 0.2, 7.4], "650 to 700": [3.2, 0.307, 2.0, 0.19, 6.8], "700 to 750": [1.9, 0.349, 1.2, 0.16, 3.9], "750 to 800": [1.7, 0.218, 0.6, 0.16, 1.3], "800 to 850": [1.9, 0.093, 0.3, 0.1, 1.4], "850 to 900": [1.4, 0.072, 0.1, 0.09, 1.0], "900 to 950": [0.5, 0.032, 0.0, 0.05, 0.4], "950 to 1000": [0.1, 0.006, 0.0, 0.03, 0.0]}}, "dielectric_response": {"method": "Perturbation theory in r²SCAN+rVV10 by our DFT code, on a shifted 2×2×2 mesh, with the ions' part from the harmonic modes at Γ. One soft mode can dominate that part in a cell, so these are medians over every cell.", "known_error": "These weren't themselves checked against measurements. In 356 oxide cells both constants were a median 2% above those of a method in VASP, whose static constant erred by about 25% against measured oxides. That one was 1.6 to 1.8 times too high for five of nine films with much La or Zr, and only 0.4 to 0.6 of the four highest measured constants, those of Nb₂O₅, SrTa₂O₆, LaLuO₃ and a bismuth borate.", "electronic_dielectric_constant": 4.89, "static_dielectric_constant": 29.6, "mean_born_charges_e": {"Bi": 4.32, "O": -2.62, "Ta": 6.03}}, "run_times": ["r²SCAN+rVV10 relaxation, perturbation theory with a field and Allen–Feldman sums in our DFT code, 6 runs (100 atoms): 657 to 1,164 s each on 16 vCPUs (AMD EPYC)."]}